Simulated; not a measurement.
{"formula": "TaCu3Po2Se2", "space_group": "Cmm2", "property": "refractive index and optical absorption", "method": {"name": "r²SCAN with spin–orbit coupling, by independent particles, with the shift that would give HSE06's gap without the coupling, and without excitons, local fields or phonons", "program": "dft", "known_error": "In our tests it missed 15 measured gaps of compounds of Tl, Pb or Bi by 0.4 eV on average, mostly too low, and eight refractive indices were 4% too high."}, "notes": ["Each transition is smeared by 0.1 eV, which limits how well an onset is placed.", "The remaining notes are on the crystal's structure and ground state.", "Nearly all the compounds of Po from which the hull is built are copies of like elements' compounds, so a missing competing phase is likelier than usual.", "Without spin–orbit coupling, the gap in r²SCAN+rVV10 of a compound of Pb, Bi or Po can be far wider than the real one, as it is in PbTe and Bi₂Te₃.", "With spin–orbit coupling a gap in r²SCAN+rVV10 is usually too narrow, so it needn't be nearer the real one than the gap without."], "caution": "Some of these results are doubtful; see the notes after them.", "values": {"refractive_index_at_long_wavelengths": 2.99, "electronic_permittivity": 8.96, "refractive_index_at_589_nm": 3.72, "refractive_index_at_589_nm_by_polarisation": {"along a": 4.01, "along b": 3.56, "along c": 3.58}, "birefringence_at_long_wavelengths": 0.201, "birefringence_at_589_nm": 0.451, "abbe_number": null, "onset_of_direct_absorption_at_1_per_μm_eV": 1.93, "onset_above_band_gap_eV": 0.67, "onset_of_direct_absorption_at_10_per_μm_eV": 2.31, "direct_absorption_at_589_nm_per_μm": 3.8, "efficiency_of_an_ideal_solar_cell_0.5_μm_thick_by_direct_absorption_percent": 13.8}, "structure": {"cell": {"a": 8.184, "b": 8.364, "c": 5.782}, "sites": [["Ta", "2a", 0, 0, 0], ["Cu", "2a", 0, 0, 0.4921], ["Cu", "4c", 0.25, 0.25, 0.0182], ["Po", "4d", 0.2756, 0, 0.7311], ["Se", "4e", 0, 0.2378, 0.2469]], "relaxed_in": "r²SCAN+rVV10", "starting_structure": "a guess, made by putting other elements into another crystal's structure, with its cell estimated from like compounds, by learned potentials and a fit to DFT's volumes"}, "ground_state": {"method": "r²SCAN+rVV10", "program": "dft", "energy_above_hull_meV_per_atom": 59, "magnetic_order": "none"}, "notes_on_the_results": {"notes": ["Every transition is moved up by 0.50 eV, which without the coupling would make the least direct gap 2.01 eV, as in HSE06. The coupling narrows r²SCAN's least direct gap by 0.10 eV, to 1.41 eV, which the shift makes 1.91 eV. It narrows r²SCAN's band gap by 0.25 eV, and the same change turns the 1.51 eV in HSE06 into 1.26 eV.", "The absorption at 589 nm is rough: near that height above the edge, a sum on this k-mesh without the coupling is up to 40% off the converged absorption. The absorption that is given below without the coupling is the converged one.", "The polarisations' onsets lie close together: their spread, from where one reaches 1 per μm to where all do, is 0.04 eV.", "Up to 9 eV, the mean ε₂, smoothed by 0.1 eV, has peaks of 11 at 3.1 eV and 7.2 at 7.4 eV.", "Light of 589 nm lies above the direct gap, so the index there is the real part of a complex one, which we haven't tested and which can change fast with the wavelength. The mean index rises by 0.4263 from 656 to 486 nm, for an Abbe number of 6.4, which doesn't count, since the crystal absorbs at or near those wavelengths.", "Sunlight (AM1.5G) offers 37.1 mA/cm² above the band gap of 1.26 eV, of which a film 500 nm thick on a mirror, with no reflection at its front, absorbs 15.9 by direct transitions. With only the radiative loss of a perfect absorber with that gap, a film's efficiency would be 13.8%. With so indirect a gap a real film also absorbs with a phonon's help, as silicon does, and could be far more efficient.", "Without the coupling, by the same functional and shift, absorption would reach 1 per μm at 2.14 eV, which is 0.63 eV above its band gap of 1.51 eV; the spread between polarisations would be 0.22 eV; at 589 nm the absorption would be 0.66 per μm and the index 3.62; a film's efficiency would be 13.4%."]}, "run_times": {"this_property": ["r²SCAN single point, 2 runs (8 atoms): 22 s (48 k-points) and 35 s (200 k-points) on 4 vCPUs (Intel Xeon).", "r²SCAN single point with band energies, 2 runs (8 atoms, 48 k-points): 35 s (bands at 17 k-points) and 69 s (bands at 77 k-points) on 4 vCPUs (Intel Xeon).", "HSE06 single point with band energies (8 atoms, 108 k-points, bands at 6 k-points): 2.9 min on 16 vCPUs (Intel Xeon).", "r²SCAN+SOC single point with band energies (8 atoms, 48 k-points, with a search for the band edges over many further k-points): 1.8 min on 16 vCPUs (AMD EPYC).", "r²SCAN+SOC single point with independent-particle optics (8 atoms, 128 k-points, 3,456-point k-mesh for the optics, 84 empty bands): 27 min on 32 vCPUs (Intel Xeon).", "r²SCAN single point with independent-particle optics (8 atoms, 128 k-points, 3,456-point k-mesh for the optics, 42 empty bands): 8.6 min on 16 vCPUs (Intel Xeon).", "r²SCAN single point with independent-particle optics (8 atoms, 96 k-points, 42 empty bands, k·p interpolation between the k-points): 8.9 min on 4 vCPUs (Intel Xeon).", "Together these used 19 vCPU-hours."]}}